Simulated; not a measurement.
{"formula": "C4H2CsN3O4", "space_group": "P2_1/c", "property": "electric field gradients and quadrupole couplings", "method": {"name": "r²SCAN+rVV10", "program": "dft", "known_error": "In our tests on 74 crystals, 83 quadrupole couplings of various elements lay typically 10% from the measured ones, and within 25% four times in five, though small ones can be far off."}, "notes": ["The gradients are for atoms at rest. Vzz is the tensor's principal value of largest size. A coupling is the size of eQVzz/h, for the isotope's tabulated quadrupole moment Q (Stone, IAEA, INDC(NDS)-0833, 2021). A site's number counts its element's sites in the structure's order.", "Our tests had no ²H, and no ¹⁴N in a molecule. Where water or a CH₃, NH₃ or NH₄ group turns, a measured coupling is an average, and can be far smaller.", "The remaining notes are on the crystal's structure and ground state.", "The gap in r²SCAN+rVV10 is typically 20 to 30% too narrow, by our tests."], "caution": "Some of these results are doubtful; see the notes after them.", "structure": {"cell": {"a": 8.263, "b": 10.461, "c": 7.874, "beta": 95.53}, "sites": [["Cs", "4e", 0.1551, 0.1503, 0.3985], ["C", "4e", 0.1898, 0.505, 0.4324], ["C", "4e", 0.2362, 0.6374, 0.4802], ["C", "4e", 0.3595, 0.6843, 0.5966], ["C", "4e", 0.4863, 0.6251, 0.72], ["O", "4e", 0.0867, 0.0199, 0.8155], ["O", "4e", 0.2653, 0.0859, 0.0243], ["O", "4e", 0.4165, 0.1971, 0.699], ["O", "4e", 0.481, 0.5029, 0.7319], ["N", "4e", 0.1538, 0.7383, 0.4063], ["N", "4e", 0.2187, 0.6563, 0.9708], ["N", "4e", 0.3424, 0.6884, 0.0842], ["H", "4e", 0.4088, 0.6175, 0.1515], ["H", "4e", 0.3579, 0.0507, 0.112]], "relaxed_in": "r²SCAN+rVV10", "starting_structure": "a measured one from the Crystallography Open Database"}, "values": {"sites": {"Cs": {"Vzz_1e21_V_per_m2": -9.01, "asymmetry": 0.5, "isotope": "133Cs", "quadrupole_coupling_size_MHz": 0.747, "highest_NQR_line_MHz": 0.156}, "C1": {"Vzz_1e21_V_per_m2": 3.34, "asymmetry": 0.69}, "C2": {"Vzz_1e21_V_per_m2": -1.16, "asymmetry": 0.61}, "C3": {"Vzz_1e21_V_per_m2": -2.23, "asymmetry": 0.24}, "C4": {"Vzz_1e21_V_per_m2": 3.13, "asymmetry": 0.33}, "O1": {"Vzz_1e21_V_per_m2": -14.9, "asymmetry": 0.11, "isotope": "17O", "quadrupole_coupling_size_MHz": 9.2, "highest_NQR_line_MHz": 2.75}, "O2": {"Vzz_1e21_V_per_m2": 11.9, "asymmetry": 0.17, "isotope": "17O", "quadrupole_coupling_size_MHz": 7.35, "highest_NQR_line_MHz": 2.19}, "O3": {"Vzz_1e21_V_per_m2": -14.0, "asymmetry": 0.24, "isotope": "17O", "quadrupole_coupling_size_MHz": 8.65, "highest_NQR_line_MHz": 2.57}, "O4": {"Vzz_1e21_V_per_m2": 10.6, "asymmetry": 0.84, "isotope": "17O", "quadrupole_coupling_size_MHz": 6.57, "highest_NQR_line_MHz": 1.78}, "N1": {"Vzz_1e21_V_per_m2": -9.62, "asymmetry": 0.16, "Vzz_axis": "at 65° to its shortest bond (to N)", "isotope": "14N", "quadrupole_coupling_size_MHz": 4.75, "highest_NQR_line_MHz": 3.76}, "N2": {"Vzz_1e21_V_per_m2": -8.77, "asymmetry": 0.7, "Vzz_axis": "at 48° to its shortest bond (to N)", "isotope": "14N", "quadrupole_coupling_size_MHz": 4.34, "highest_NQR_line_MHz": 4.01}, "N3": {"Vzz_1e21_V_per_m2": 4.45, "asymmetry": 0.57, "Vzz_axis": "at 77° to the line to its nearest atom, an H", "isotope": "14N", "quadrupole_coupling_size_MHz": 2.2, "highest_NQR_line_MHz": 1.96}, "H1": {"Vzz_1e21_V_per_m2": 2.5, "asymmetry": 0.15, "isotope": "2H", "quadrupole_coupling_size_MHz": 0.173, "highest_NQR_line_MHz": 0.136}, "H2": {"Vzz_1e21_V_per_m2": 1.42, "asymmetry": 0.28, "isotope": "2H", "quadrupole_coupling_size_MHz": 0.098, "highest_NQR_line_MHz": 0.081}}}, "ground_state": {"method": "r²SCAN+rVV10", "program": "dft", "energy_above_hull_meV_per_atom": 174, "magnetic_order": "none"}, "notes_on_the_results": {"notes": ["By Löwdin's projections, N1's p orbital along the axis of Vzz holds 1.52 electrons, and the two across it 1.09 each on average; N2's p orbital along the axis of Vzz holds 1.44 electrons, and the two across it 1.06 each on average; N3's p orbital along the axis of Vzz holds 1.09 electrons, and the two across it 1.36 each on average. These counts move charge from anions to cations, so they compare only between sites with like neighbours, and to about 0.03 electron. In our tests such counts followed large changes of a gradient, but not always those of about 10%.", "Where the asymmetry is near 1, Vzz's sign and axis say little.", "The remaining notes are on the crystal's structure and ground state.", "Its volume ends 6% smaller than in the measured structure from which it began."]}, "run_times": {"this_property": ["r²SCAN+rVV10 single point with electric field gradients (56 atoms, 60 k-points): 23 s on 16 vCPUs (AMD EPYC).", "r²SCAN+rVV10 single point (56 atoms, 60 k-points): 42 s on 16 vCPUs (AMD EPYC).", "Together these used 17 vCPU-minutes."]}}